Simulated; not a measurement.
{"formula": "Hf2Ir2Sn", "space_group": "P4/mbm", "property": "Bader charges", "method": {"name": "r²SCAN, with Bader's analysis of the density", "program": "our DFT code", "known_error": "In our tests on over 100 crystals, our DFT code's and VASP's mean charges of an element differed by 0.01 e in the median, and by about 0.3 e at most, in perchlorates, where our DFT code's match a calculation with all the electrons."}, "notes": ["A Bader charge is not an oxidation state: in a salt it's usually smaller, and in an alloy it also counts how the atoms share the space.", "Our own script averages the atoms' charges, and gives any maximum of the density on a bond between two like atoms of a non-metal or metalloid to those atoms.", "Electrons between the atoms, as in an electride, count as an atom's unless the density has a maximum there.", "The values leave out spin–orbit coupling."], "structure": {"cell": {"a": 7.72, "c": 3.135}, "sites": [["Hf", "4g", 0.1601, 0.6601, 0], ["Ir", "4h", 0.3671, 0.8671, 0.5], ["Sn", "2b", 0, 0, 0.5]], "relaxed_in": "r²SCAN", "starting_structure": "a calculated one from the Open Quantum Materials Database"}, "values": {"mean_charges_e": {"Hf": 1.77, "Ir": -1.73, "Sn": -0.07}, "mean_basin_volumes_Å3": {"Hf": 12.7, "Ir": 22.7, "Sn": 22.5}}, "ground_state": {"method": "r²SCAN", "program": "our DFT code", "energy_above_hull_meV_per_atom": 60, "magnetic_order": "none"}, "run_times": {"this_property": ["Our DFT code, r²SCAN single point with Bader charges (10 atoms, 500 k-points): 22 s on 4 vCPUs (AMD EPYC)."]}}